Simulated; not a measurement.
{"formula": "SrS", "space_group": "Fm-3m", "property": "an insulator's optical gap, which is its quasiparticle gap less the exciton's binding", "method": {"name": "G₀W₀ with the Bethe–Salpeter equation, starting from the crystal as relaxed in r²SCAN+rVV10", "program": "dft", "as_run": ["Optical gap by G₀W₀ and the Bethe–Salpeter equation, in the DFT code, from r²SCAN's states on its structure from r²SCAN+rVV10. Spin–orbit coupling, phonons and the ions' screening are left out."], "by_quantity": ["optical gap: G₀W₀ and the Bethe–Salpeter equation, for the lowest exciton, which may be dark or indirect; estimated for the indirect exciton, with the direct one at 4.58 eV"], "in_general": "The lowest singlet exciton's binding energy is taken off G₀W₀'s gap from r²SCAN, which copper can make 1 eV too low. Spin–orbit coupling, phonons and the ions' screening are left out. The result missed 45 measured optical gaps above 3 eV by 0.4 eV on average, against HSE06's 0.8. It was 0.3 eV too high in d⁰ and f⁰ oxides under 5 eV, probably partly because our basis is incomplete, and averaged 0.3 too low above 5 eV. The DFT code calculates the quasiparticle levels and solves the equation. Our own scripts extrapolate both in k-points and basis, subtract the binding from the gap, and use the Wannier–Mott formula for an exciton that is too wide.", "caveats": ["No parameter was fitted to measurement, but r²SCAN is G₀W₀'s usual start here because it came nearest to measured gaps in tests, which may have included this crystal."]}, "notes": ["Optical gap by G₀W₀ and the Bethe–Salpeter equation, in the DFT code, from r²SCAN's states on its structure from r²SCAN+rVV10. Spin–orbit coupling, phonons and the ions' screening are left out."], "values": {"optical_gap_by_G₀W₀_and_the_Bethe–Salpeter_equation_in_eV": "4.05 (estimated for the indirect exciton, with the direct one at 4.58 eV)", "energy_of_the_lowest_direct_exciton_by_G₀W₀_and_the_Bethe–Salpeter_equation_in_eV": 4.58, "excess_of_the_least_direct_gap_over_the_band_gap_by_G₀W₀_before_the_exciton_in_eV": 0.53, "binding_energy_of_the_exciton_that_the_optical_gap_counts_in_eV": 0.33, "band_gap_by_G₀W₀_before_the_exciton_in_eV": 4.38, "is_found_to_have_a_dark_or_weak_lowest_exciton_with_no_bright_line_within_0.4_eV_(counted_as_no_if_its_brightness_isn't_calculated)": false}, "structure": {"cell": {"a": 6.017}, "sites": [["Sr", "4a", 0, 0, 0], ["S", "4b", 0.5, 0.5, 0.5]], "relaxed_in": "r²SCAN+rVV10", "starting_structure": "a measured one from the Crystallography Open Database"}, "notes_on_the_results": {"notes": ["Band gap by G₀W₀: 4.38 eV, indirect, from Γ to X. The least direct gap is 4.91 eV, at X.", "On r²SCAN's bands, all moved by one shift, the equation binds the lowest singlet exciton by 0.34 eV below the least direct gap, with an electronic permittivity of 3.85 in the random-phase approximation, after numerical corrections to the 0.35 and 0.34 eV that meshes of 1728 and 4096 k-points give. On G₀W₀'s own levels, by a run on a coarse mesh, that becomes 0.33 eV.", "The lowest singlet (3 states alike) is dark, with an oscillator strength under 0.0001 per nm³. It sets the optical gap all the same, since it can still absorb a little, by itself or with a phonon. The first bright line lies about 26 meV above it.", "Optical gap: 4.05 eV, with a numerical error of about 0.06 eV. That is an estimate of the indirect exciton's energy. Only the direct exciton is calculated, which lies at 4.58 eV, and the indirect one is taken to be bound as strongly. A compact exciton gains less from an indirect gap, so the real edge may lie somewhat higher. Light makes an indirect exciton only with a phonon, so absorption begins weakly."], "on_the_method": {"caveats": ["Optical gap: 4.05 eV, with a numerical error of about 0.06 eV. That is an estimate of the indirect exciton's energy."], "uncertainty_of_the_calculation": {"optical gap": "0.06 eV"}}}, "run_times": {"this_calculation": ["G₀W₀@r²SCAN quasiparticle energies with their ground state, 6 runs (2 atoms): from 2 s (2×2×2 k-mesh, 132 bands, 100 eV screening cutoff) to 3.3 min (2×2×2 k-mesh, 1,825 bands, 600 eV screening cutoff) on 4 vCPUs (Intel Xeon), summing to 5.0 min.", "r²SCAN single point, 2 runs (2 atoms): 1 s (6×6×6 k-mesh) and 1 s (9×9×9 k-mesh) on 4 vCPUs (Intel Xeon).", "r²SCAN single point with band energies, 5 runs (2 atoms): from 1 s (6×6×6 k-mesh, bands at 46 k-points) to 2 s (9×9×9 k-mesh, bands at 53 k-points) on 4 vCPUs (Intel Xeon), summing to 6 s.", "r²SCAN DFPT permittivity and Born charges with their ground state (2 atoms, 6×6×6 k-mesh, 6×6×6 k-mesh for the field's response in a reduced basis, 10×10×10 k-mesh for the sum of the electric susceptibility): 8 s on 4 vCPUs (Intel Xeon).", "BSE@r²SCAN singlet and triplet excitons with their ground state and RPA screening, 5 runs (2 atoms): from 2 s (108 k-points, 3 valence and 4 conduction bands, 44 empty bands in the screening, 50 eV screening cutoff) to 13 min (16×16×16 k-mesh, 3 valence and 4 conduction bands, 44 empty bands in the screening, 50 eV screening cutoff) on 16 vCPUs (AMD EPYC), summing to 16 min.", "BSE@G₀W₀@r²SCAN singlet exciton with its quasiparticle energies and ground state (2 atoms, 108 k-points, 3 valence and 4 conduction bands, 124 empty bands in the screening, 100 eV screening cutoff): 6 s on 16 vCPUs (AMD EPYC).", "Together these used 4.7 vCPU-hours."]}}